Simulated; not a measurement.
{"formula": "Ca2Rh5AlB2", "space_group": "P4/mbm", "property": "optical response and colour of a metal", "method": {"name": "r²SCAN", "program": "dft", "known_error": "In our tests on 21 metals, its reflectance near 633 nm missed the measured one by 4 percentage points in the median, but by 19 to 28 in copper, TiN and AuAl₂, and in an earlier test by 38 in VN."}, "notes": ["The spectrum is that of independent particles, without local fields or spin–orbit coupling. The free electrons' damping isn't calculated, but taken as 0.1 eV. The transitions between bands are smeared by 0.1 eV, and their lifetimes, which would smooth peaks and dips, are left out.", "A reflectance is a flat surface's at normal incidence, and the colour is that of its mirror reflection in daylight. They and ε are means over polarisations. The film is free-standing and has that mean ε, and the sunlight is AM1.5G. The sphere is far smaller than the wavelength, and a value for a range is a mean over photon energy.", "The lowest plasmon is taken as the first energy at which ε₁ rises through zero with an ε₂ under 2, or under 5 if that zero is sharp. The strongest peak of energy loss can lie far higher. Over 8 eV ε₁ often grazes zero, so the plasmon can be many eV wide, and another zero could have counted. Its energy hasn't been tested against measurement."], "values": {"unscreened_plasma_energy_of_free_electrons_eV": 3.73, "least_unscreened_plasma_energy_over_polarisations_eV": 3.44, "polarisation_of_plasmon_and_onset": "along c", "lowest_plasmon_eV": 13.18, "interband_onset_eV": null, "reflectance_percent": {"450 nm": 42, "550 nm": 47, "633 nm": 46, "650 nm": 46}, "permittivity_at_633_nm": {"ε1": 2.3, "ε2": 15}, "interband_ε2": {"0.5 eV": 77, "0.75 eV": 35, "1 eV": 26, "1.25 eV": 16, "1.5 eV": 14, "2 eV": 15, "3 eV": 11, "5 eV": 6.7}, "colour_CIELAB": {"L*": 74, "a*": 0, "b*": 5, "C*": 5}, "sunlight_absorbed_by_an_opaque_piece_percent": 46, "daylight_through_a_10_nm_film_percent": 32, "width_of_hyperbolic_range_eV": 0.0, "absorption_of_a_small_sphere_in_water_um2_per_um3": {"400 to 700 nm": 18, "700 to 1350 nm": 8.3}, "mean_interband_ε2_from_800_to_2500_nm": 30}, "structure": {"cell": {"a": 9.621, "c": 2.98}, "sites": [["Ca", "4g", 0.1767, 0.6767, 0], ["Rh", "2c", 0, 0.5, 0.5], ["Rh", "8j", 0.0686, 0.2192, 0.5], ["Al", "2a", 0, 0, 0], ["B", "4g", 0.3764, 0.8764, 0]], "relaxed_in": "r²SCAN", "starting_structure": "a calculated one from the Alexandria database"}, "ground_state": {"method": "r²SCAN", "program": "dft", "energy_above_hull_meV_per_atom": 4, "magnetic_order": "none"}, "notes_on_the_results": {"notes": ["The free electrons' plasma energy is 3.73 eV (3.4 across c and 4.3 along c). The plasmon is given for light polarised along c, where the crystal conducts best. That polarisation's ε₁ first rises through zero at 1.66 eV, but with an ε₂ of 10 that is too damped to count as a plasmon. The lowest zero that is sharp, or has little loss, is the plasmon at 13.18 eV.", "Up to 8 eV, the mean ε₂ of the transitions between bands has a local peak of 8.6 at 5.9 eV. For light polarised along c, the ε₂ of the transitions between bands is already over 1 at 0.3 eV, the lowest energy that is looked at, so no onset is given. A clear window, in which it stays under 1 just above the plasmon, is looked for only where the plasmon lies under 5 eV.", "At 633 nm, depending on the polarisation, it reflects 50% across c and 40% along c, a contrast of 9 points by the unrounded values.", "Between 0.5 and 5 eV, a small sphere of it in water absorbs with its most prominent peak at 4.96 eV, where its cross-section for each volume is 53 μm² per μm³ and ε is 0.40 + 6.5i for the polarisation that absorbs most. The sphere's plasmon needs ε₁ near −3.5 and a small ε₂.", "From 6.16 eV to 7.26 eV, ε₁ is negative for one polarisation and positive for another, and that is the widest of several such stretches. But to count as hyperbolic it has to be larger in size than ε₂ in both, and no such range is 0.05 eV wide. Within that stretch it comes nearest at 6.38 eV, where ε is −1.1 + 8.3i across c and 0.88 + 6.6i along c."]}, "run_times": {"this_property": ["r²SCAN single point with independent-particle optics (20 atoms, 256 k-points, 272 bands, k·p interpolation between the k-points): 8.3 min on 4 vCPUs (Intel Xeon)."]}}